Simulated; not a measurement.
{"formula": "InAl3Sb4", "space_group": "P-43m", "property": "point defect", "of": {"defect": "interstitial Al"}, "method": {"name": "r²SCAN+rVV10 supercell at one k-point, searched from several starting structures in PBEsol, corrected for its size, and set against HSE06's band edges", "program": "VASP 6.6.1, with our DFT code for the band edges and the permittivity, and pydefect 0.10.1 for the correction", "known_error": "This sort of defect wasn't checked systematically, but donors' levels deeper than 0.1 eV were 0.4 eV from measured ones on average, and anion vacancies' 0.6 eV; formation energies were 0.5 eV off for Schottky and Frenkel pairs, nearly all in halides, and a like calculation of neutral oxygen vacancies was 0.8 eV off."}, "notes": ["Charges from +3 to +1 were calculated, in a supercell of 48 atoms whose images lie 10.8 Å apart. There, at one mean-value k-point, away from Γ, VASP relaxed six defect structures with PBEsol, and then, with r²SCAN+rVV10, the best at each charge that the defect held. A relaxation stops, often at its first step in the second functional, once it is predicted to gain under 4 meV more in the first or 8 meV in the second, and that gain is counted. One that runs out of steps may have up to 50 meV left. The size correction (after Kumagai and Oba) uses a static permittivity of 12.5.", "The remaining notes are on the crystal's structure and ground state.", "Without spin–orbit coupling, a narrow gap in r²SCAN+rVV10 of a compound of Sb, Te, Hg or Tl can be too wide as well as too narrow.", "With spin–orbit coupling a gap in r²SCAN+rVV10 is usually too narrow, so it needn't be nearer the real one than the gap without."], "caution": "Some of these results are doubtful; see the notes after them.", "structure": {"cell": {"a": 6.245}, "sites": [["In", "1a", 0, 0, 0], ["Al", "3c", 0, 0.5, 0.5], ["Sb", "4e", 0.2582, 0.2582, 0.2582]], "relaxed_in": "r²SCAN+rVV10", "starting_structure": "an ordered model of a disordered alloy, made by putting other elements into a structure from the Materials Project or the Crystallography Open Database and relaxing it with the learned potential PET-OMat"}, "values": {"host_band_gap_eV": 1.51, "stable_charges": [3, 2, 1, 0], "further_charges_may_be_stable": true, "transition_levels": [{"charges": "+3/+2", "above_valence_band_eV": 0.08, "below_conduction_band_eV": 1.43}, {"charges": "+2/+1", "above_valence_band_eV": 0.34, "below_conduction_band_eV": 1.16}, {"charges": "+1/0", "above_valence_band_eV": 1.48, "below_conduction_band_eV": 0.03, "kind": "shallow donor"}], "formation_energy_with_fermi_level_at_valence_band_top_eV": {"+3": 1.43, "+2": 1.51, "+1": 1.86, "0": 3.34}, "formation_energy_with_fermi_level_in_mid_gap_eV": 2.61, "growth_for_these_energies": {"favours_the_defect": "most", "chemical_potentials_from_elements_at_0_K_eV": {"Al": -0.07}, "in_equilibrium_with": ["the phases into which the crystal would decompose, in its place", "elemental In", "solid AlSb from the Materials Project"]}, "opposite_growth": {"chemical_potentials_from_elements_at_0_K_eV": {"Al": -0.47}, "in_equilibrium_with": ["the phases into which the crystal would decompose, in its place", "elemental Sb", "solid InAlSb₂ from Alexandria"], "adds_to_formation_energy_eV": 0.41}, "unpaired_electrons": {"+3": 0, "+2": 1, "+1": 0}, "capture_of_a_carrier": {"charge_before": 2, "captures": "electron", "zero_phonon_line_eV": 1.16, "relaxation_energy_eV": 0.13, "mean_phonon_energy_meV": null, "huang_rhys_factor": null, "classical_barrier_to_nonradiative_capture_eV": null, "emission_peak_if_radiative_eV": 1.03, "emission_width_at_300_K_eV": 0.2}}, "ground_state": {"method": "r²SCAN+rVV10", "program": "our DFT code", "energy_above_hull_meV_per_atom": 6, "magnetic_order": "none"}, "notes_on_the_results": {"notes": ["Aligned by the mean electrostatic potential, HSE06's valence-band top lies 0.18 eV below r²SCAN+rVV10's, and its conduction-band bottom 0.16 eV above r²SCAN+rVV10's, whose gap is 1.17 eV with the supercell's settings. These values leave out spin–orbit coupling, which narrows the ground state's gap by 0.21 eV. Unless it is said below, a deep level stays put while those edges move, so its depth changes by that edge's shift.", "The level (+1/0) is shallow: no supercell had that charge, and a hydrogen-like model with a calculated band mass of 0.29 free-electron masses binds it by roughly 0.026 eV.", "At a charge of +3, it has 4 Sb at 2.72 Å and 6 Al at 3.17 to 3.22 Å. At a charge of +2, with one unpaired electron and 31% of the atoms' spin on one Al, it has 4 Sb at 2.74 Å and 6 Al at 3.16 to 3.20 Å. At a charge of +1, it has 4 Sb at 2.84 Å, 4 Al at 3.13 to 3.18 Å and 2 In at 3.22 Å.", "These energies put the crystal 6 meV per atom above its competing phases of other formulas, which is within the functional's error, so it is taken as level with them, which narrows the chemical potentials' range or fixes them. From its element at 0 K, whatever else that would form, it costs 0.07 eV less.", "At a charge of +2 the defect can capture an electron from the conduction-band bottom, which frees 1.16 eV. The atoms then rearrange, by 23.7 amu^½ Å in mass-weighted distance, and give 0.13 eV to phonons, so the emission peaks at 1.03 eV. An atom moves by 1.5 Å or more, so that distance is too long if a like site lies nearer. By the forces that set off that motion, the phonons' mean energy is 9 meV, and so the Huang–Rhys factor is 15. That makes the band 0.08 eV wide at half its height in the cold, and 0.20 eV at 300 K. The two states' parabolas cross 2.0 eV up, which is the classical barrier to capture without light. Any error in HSE06's gap passes into these energies. One pair of parabolas doesn't describe so long a move, so the phonons' energy, the Huang–Rhys factor and the barrier can't be trusted. In our tests in GaN, this method's emission peaks were 0.15 to 0.9 eV too low.", "No run was made at a charge of 0, so a deeper state there isn't ruled out. No run was made at a negative charge, since the search stops where PBEsol shows no level of the defect's own for more electrons, so such a state isn't ruled out. That near the valence-band top, and at so high a charge, (+3/+2) may not lie in the gap at all, given the error of the correction for the cell's size.", "The level (+3/+2) lies inside r²SCAN's own valence band, and would leave the gap if it moved with that edge to HSE06's. Each charge's spin was chosen in PBEsol, at a k-point that splits degenerate levels, so a higher one may be the true one. Only its likeliest places were calculated, so a lower one may have been missed. Only the nearest neighbours are listed, so longer bonds may be left out."]}, "run_times": {"this_property": ["Our DFT code, r²SCAN single point, 2 runs (8 atoms): 6 s (54 k-points) and 9 s (256 k-points) on 4 vCPUs (AMD EPYC).", "Our DFT code, r²SCAN single point with band energies, 3 runs (8 atoms): from 7 s (54 k-points, bands at 19 k-points) to 7 s (5×5×5 k-mesh, bands at 4 k-points) on 4 vCPUs (AMD EPYC), summing to 21 s.", "Our DFT code, HSE06 single point (8 atoms, 54 k-points): 21 s on 16 vCPUs (AMD EPYC).", "Our DFT code, r²SCAN DFPT Γ-point phonons, permittivity and Born charges with their ground state (8 atoms, 5×5×5 k-mesh, 7×7×7 k-mesh for the density and further k-points of its own for the field's response): 38 s on 16 vCPUs (AMD EPYC).", "pydefect, finite-size charge corrections, 11 runs: 2 to 3 s each on 4 vCPUs (AMD EPYC), summing to 25 s.", "Its runs, timed or not, include those on the perfect crystal, and any on an element, but not those behind its hull of competing phases."]}}